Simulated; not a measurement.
{"material": "amorphous B₂Ti₂O₇ on AlGaAs₂", "family": "amorphous insulators on silicon, germanium and other cubic channels", "design": {"channel": "AlGaAs2", "host": "B", "guest": "Ti", "share": 0.5, "nitrogen": 0}, "what": "one periodic stack of amorphous B₂Ti₂O₇ and AlGaAs₂(001), with two interfaces", "formula": "Al24Ga24Ti26As40B26O103", "method": "A stack is periodic, with two abrupt interfaces on AlGaAs₂(001), and has no native oxide, interlayer, hydrogen or fixed charge. Both of the channel's faces end in Al and Ga. The insulator has just enough extra anions to take the electrons of the faces' cut bonds. The channel is an unstrained, ordered cell of eight atoms, and not a random alloy. The insulator was melted and quenched between the faces by the learned potential PET-MAD, with every mass set to 25 u, under restraints that keep the channel whole, its back bonds free of anions, the anions apart and the film unpolarised. Then r²SCAN relaxed it for up to about eight steps at one k-point, with the channel's inner planes held, and lined up the two sides by the potentials at their atoms. The insulator's edges are medians over 6 cells of the glass alone, which PET-MAD quenched and r²SCAN relaxed. They are from PBE0 with 1/ε∞ of exact exchange, in one snapshot of PET-MAD's zero-point and 300 K vibrations. The channel's edges are HSE06's at r²SCAN's lattice, with the valence edge raised as spin–orbit coupling raises r²SCAN's. The code is our DFT code, but for the channel's lattice and spin–orbit shift and the glass's ε∞, which are VASP's.", "check_against_measurements": {"summary": "This method failed its check, against internal photoemission from one group on 12 channels and photoemission from seven groups on silicon. Between channels, a change in the insulator's conduction edge over the channel's valence edge was 0.68 eV off (root mean square), where 0.5 was allowed and predicting no change gives 0.70. A change of insulator was 0.69 eV off for electrons, against 0.64, and 0.87 for holes, against 0.92. Without silica, both were about twice as far off as predicting no change. Against internal photoemission, the conduction edges of insulators other than silica lay 0.5 eV too low on silicon, on average, and 0.5 eV too high on germanium. Barriers for holes were 0.7 eV too high on average, and Al₂O₃'s and HfO₂'s on silicon 0.9 to 2.3 eV too high. Nine of the alloy channels weren't compared, SiGe among them. The channel's gap, which the barrier for electrons subtracts, is unchecked, as are the density, the permittivity and the bonds.", "properties": {}}, "caveats": ["The potential feels no long-range field, and it sets where the ions near the interface end up, and so the interface's dipole. Melting eight pairs again in r²SCAN moved their mean barriers by up to 0.7 eV, and the standard errors leave that out.", "A stack has a gap if r²SCAN gives it over 0.3 eV at its one k-point. The others are averaged in, and the mean is unsound if they are the majority.", "By our own rule, a cell is partly crystallised if its cations' strongest Bragg peak is over half a perfect crystal's. Glassy ones have 0.15 to 0.4 of it, and some lie between.", "The hybrid's gaps of these glasses can miss those of real films by about 2 eV either way. Silica's is 9.9 eV against a measured 8.9 (Afanas'ev and Stesmans, 2000)."], "this_stack": {"electron_barrier_ev": 0.366, "hole_barrier_ev": 4.07, "r2scan_gap_at_one_k_point_ev": 1.133}, "mean_of_all_stacks": {"electron_barrier_ev": 0.359, "hole_barrier_ev": 4.077, "percent_with_a_gap": 90.0}, "partly_crystallised": false, "strongest_bragg_peak_of_the_cations": 0.141, "mean_atom_of_the_channel_faces": {"bonds_to_insulator_anions": 2.188, "bonds_to_insulator_cations": 0.312, "bonds_along_the_face": 0.0, "share_with_under_four_bonds": 0.0}, "largest_force_left_ev_angstrom": 0.141, "quench_ps": 13.8, "structure_from_learned_potential": {"lattice_angstrom": [[11.347, 0.0, 0.0], [0.0, 11.347, 0.0], [0.0, 0.0, 34.474]], "sites_fractional": [["Al", 0.0068, 0.9922, 0.4266], ["Ga", 0.232, 0.202, 0.4141], ["Al", 0.9715, 0.5027, 0.4144], ["Ga", 0.2743, 0.7739, 0.4049], ["Al", 0.5095, 0.0011, 0.4062], ["Ga", 0.7823, 0.2775, 0.4033], ["Al", 0.4997, 0.4981, 0.4128], ["Ga", 0.7809, 0.7793, 0.4002], ["As", 0.1221, 0.3723, 0.378], ["As", 0.377, 0.1248, 0.3683], ["As", 0.1241, 0.8838, 0.371], ["As", 0.3845, 0.6256, 0.3687], ["As", 0.6275, 0.3815, 0.3687], ["As", 0.8934, 0.1214, 0.3727], ["As", 0.6308, 0.88, 0.3651], ["As", 0.8785, 0.6228, 0.3643], ["Al", 0.0049, 0.2535, 0.3311], ["Ga", 0.2505, 0.9994, 0.3288], ["Al", 0.0084, 0.7542, 0.3286], ["Ga", 0.2479, 0.4957, 0.3323], ["Al", 0.5017, 0.2536, 0.3292], ["Ga", 0.7608, 0.0114, 0.3289], ["Al", 0.5031, 0.7505, 0.3275], ["Ga", 0.7486, 0.5012, 0.3268], ["As", 0.1246, 0.125, 0.288], ["As", 0.3754, 0.375, 0.288], ["As", 0.1246, 0.625, 0.288], ["As", 0.3754, 0.875, 0.288], ["As", 0.6246, 0.125, 0.288], ["As", 0.8754, 0.375, 0.288], ["As", 0.6246, 0.625, 0.288], ["As", 0.8754, 0.875, 0.288], ["Al", 0.0, 0.0, 0.2469], ["Ga", 0.25, 0.25, 0.2469], ["Al", 0.0, 0.5, 0.2469], ["Ga", 0.25, 0.75, 0.2469], ["Al", 0.5, 0.0, 0.2469], ["Ga", 0.75, 0.25, 0.2469], ["Al", 0.5, 0.5, 0.2469], ["Ga", 0.75, 0.75, 0.2469], ["As", 0.1246, 0.375, 0.2057], ["As", 0.3754, 0.125, 0.2057], ["As", 0.1246, 0.875, 0.2057], ["As", 0.3754, 0.625, 0.2057], ["As", 0.6246, 0.375, 0.2057], ["As", 0.8754, 0.125, 0.2057], ["As", 0.6246, 0.875, 0.2057], ["As", 0.8754, 0.625, 0.2057], ["Al", 0.0, 0.25, 0.1646], ["Ga", 0.25, 0.0, 0.1646], ["Al", 0.0, 0.75, 0.1646], ["Ga", 0.25, 0.5, 0.1646], ["Al", 0.5, 0.25, 0.1646], ["Ga", 0.75, 0.0, 0.1646], ["Al", 0.5, 0.75, 0.1646], ["Ga", 0.75, 0.5, 0.1646], ["As", 0.1246, 0.125, 0.1234], ["As", 0.3754, 0.375, 0.1234], ["As", 0.1246, 0.625, 0.1234], ["As", 0.3754, 0.875, 0.1234], ["As", 0.6246, 0.125, 0.1234], ["As", 0.8754, 0.375, 0.1234], ["As", 0.6246, 0.625, 0.1234], ["As", 0.8754, 0.875, 0.1234], ["Al", 0.9983, 0.0006, 0.0814], ["Ga", 0.2561, 0.2452, 0.0825], ["Al", 0.0067, 0.4935, 0.0841], ["Ga", 0.2502, 0.7544, 0.0803], ["Al", 0.5002, 0.9965, 0.0801], ["Ga", 0.7529, 0.2466, 0.0834], ["Al", 0.5004, 0.4981, 0.0827], ["Ga", 0.7498, 0.7543, 0.0825], ["As", 0.1302, 0.3705, 0.0427], ["As", 0.3733, 0.1224, 0.0396], ["As", 0.1204, 0.8772, 0.038], ["As", 0.3873, 0.6307, 0.0408], ["As", 0.6183, 0.363, 0.0437], ["As", 0.8883, 0.1404, 0.0427], ["As", 0.6357, 0.8785, 0.0387], ["As", 0.8834, 0.623, 0.0461], ["Al", 0.025, 0.2573, 0.9918], ["Ga", 0.2247, 0.0263, 0.9967], ["Al", 0.013, 0.7239, 0.001], ["Ga", 0.2495, 0.5072, 0.0057], ["Al", 0.521, 0.2219, 0.9972], ["Ga", 0.744, 0.0419, 0.0022], ["Al", 0.535, 0.7306, 0.9984], ["Ga", 0.7481, 0.4989, 0.0125], ["O", 0.6393, 0.8808, 0.9198], ["B", 0.5851, 0.199, 0.8949], ["Ti", 0.8514, 0.0304, 0.5803], ["O", 0.3626, 0.6523, 0.5861], ["O", 0.957, 0.1895, 0.8309], ["O", 0.8997, 0.9627, 0.5357], ["Ti", 0.2296, 0.0998, 0.765], ["B", 0.7793, 0.4952, 0.8162], ["O", 0.6836, 0.1301, 0.7949], ["O", 0.2921, 0.2795, 0.9131], ["O", 0.7706, 0.7268, 0.4528], ["O", 0.6565, 0.3153, 0.5913], ["O", 0.3147, 0.988, 0.9554], ["Ti", 0.8282, 0.5971, 0.5423], ["O", 0.4843, 0.7928, 0.9568], ["B", 0.4233, 0.885, 0.8062], ["Ti", 0.1497, 0.4284, 0.639], ["Ti", 0.5245, 0.2688, 0.7012], ["Ti", 0.0184, 0.8032, 0.9146], ["O", 0.7488, 0.9196, 0.8411], ["O", 0.0564, 0.5581, 0.6265], ["O", 0.444, 0.9258, 0.9057], ["O", 0.2258, 0.1055, 0.5901], ["O", 0.9283, 0.6685, 0.5831], ["Ti", 0.1616, 0.9998, 0.4885], ["B", 0.3999, 0.2558, 0.9279], ["O", 0.4496, 0.4778, 0.8619], ["Ti", 0.5975, 0.4612, 0.8797], ["Ti", 0.8197, 0.3556, 0.4868], ["O", 0.3898, 0.182, 0.6913], ["O", 0.8941, 0.0761, 0.8863], ["O", 0.3376, 0.8858, 0.5869], ["O", 0.7772, 0.4777, 0.5739], ["O", 0.9511, 0.0864, 0.4652], ["Ti", 0.6339, 0.6831, 0.478], ["O", 0.1779, 0.0092, 0.8066], ["O", 0.3439, 0.8362, 0.83], ["B", 0.5999, 0.3638, 0.6223], ["O", 0.5244, 0.2103, 0.4792], ["O", 0.6976, 0.5195, 0.8439], ["O", 0.4267, 0.5312, 0.7964], ["Ti", 0.3872, 0.5115, 0.7459], ["Ti", 0.1568, 0.3191, 0.7356], ["O", 0.6217, 0.1821, 0.7318], ["O", 0.104, 0.1251, 0.9774], ["O", 0.6084, 0.0856, 0.4319], ["O", 0.9362, 0.261, 0.5041], ["O", 0.5165, 0.7945, 0.4769], ["Ti", 0.9773, 0.8355, 0.5577], ["O", 0.1261, 0.1453, 0.731], ["O", 0.5797, 0.5637, 0.4497], ["O", 0.0734, 0.8772, 0.4641], ["Ti", 0.9103, 0.2771, 0.7889], ["O", 0.9661, 0.1465, 0.5873], ["O", 0.2479, 0.6525, 0.5321], ["Ti", 0.9772, 0.0925, 0.9384], ["Ti", 0.2336, 0.7838, 0.5651], ["O", 0.8684, 0.8359, 0.8863], ["O", 0.1146, 0.4578, 0.8782], ["B", 0.3442, 0.3858, 0.5287], ["Ti", 0.9515, 0.76, 0.4628], ["O", 0.6497, 0.0978, 0.8822], ["Ti", 0.411, 0.1499, 0.5103], ["O", 0.3176, 0.7445, 0.4558], ["O", 0.0299, 0.3498, 0.7656], ["B", 0.6665, 0.5528, 0.9532], ["B", 0.7096, 0.1727, 0.7581], ["O", 0.4724, 0.1818, 0.9057], ["O", 0.2946, 0.2506, 0.4615], ["O", 0.6055, 0.564, 0.9197], ["O", 0.8673, 0.5019, 0.5023], ["O", 0.8729, 0.3939, 0.4319], ["O", 0.6253, 0.125, 0.9811], ["O", 0.3358, 0.4684, 0.5575], ["O", 0.3629, 0.4257, 0.492], ["O", 0.2598, 0.9988, 0.8881], ["B", 0.3483, 0.0714, 0.6926], ["O", 0.0498, 0.1999, 0.8947], ["B", 0.4165, 0.8115, 0.4554], ["O", 0.1118, 0.7958, 0.8638], ["O", 0.9456, 0.7492, 0.9571], ["O", 0.4735, 0.6873, 0.6584], ["O", 0.1312, 0.6304, 0.987], ["O", 0.0091, 0.6276, 0.4427], ["B", 0.3519, 0.357, 0.4592], ["O", 0.7146, 0.2514, 0.4536], ["O", 0.3389, 0.2692, 0.5383], ["O", 0.2423, 0.4591, 0.7403], ["B", 0.4077, 0.9006, 0.7331], ["O", 0.806, 0.3818, 0.8076], ["O", 0.4875, 0.4055, 0.723], ["O", 0.7559, 0.4766, 0.9594], ["O", 0.3001, 0.485, 0.6452], ["O", 0.4019, 0.6531, 0.7216], ["O", 0.4136, 0.8971, 0.4263], ["O", 0.1101, 0.7435, 0.5971], ["O", 0.8226, 0.2046, 0.7512], ["O", 0.9124, 0.9018, 0.6029], ["B", 0.317, 0.5868, 0.5556], ["O", 0.4389, 0.2962, 0.9624], ["O", 0.6342, 0.3067, 0.8903], ["Ti", 0.4243, 0.5673, 0.6281], ["B", 0.5715, 0.07, 0.579], ["Ti", 0.3469, 0.0228, 0.6121], ["B", 0.3371, 0.9721, 0.9179], ["B", 0.966, 0.1585, 0.8684], ["O", 0.5026, 0.9678, 0.8183], ["O", 0.6895, 0.0518, 0.5807], ["Ti", 0.7619, 0.9689, 0.9065], ["O", 0.2838, 0.5912, 0.8424], ["O", 0.1323, 0.6605, 0.9179], ["O", 0.593, 0.3002, 0.6556], ["O", 0.3526, 0.0127, 0.7302], ["O", 0.9011, 0.8712, 0.4219], ["Ti", 0.6388, 0.0327, 0.8318], ["O", 0.1546, 0.0688, 0.437], ["B", 0.5197, 0.8648, 0.9286], ["O", 0.7131, 0.3391, 0.5264], ["O", 0.0602, 0.9393, 0.9311], ["O", 0.0208, 0.614, 0.8263], ["O", 0.8862, 0.7763, 0.8188], ["B", 0.03, 0.6502, 0.6039], ["Ti", 0.1086, 0.1948, 0.572], ["O", 0.4426, 0.8481, 0.6999], ["O", 0.3036, 0.0102, 0.663], ["B", 0.3864, 0.533, 0.8334], ["O", 0.2562, 0.5163, 0.9504], ["O", 0.6334, 0.6161, 0.9867], ["O", 0.6868, 0.6561, 0.5272], ["O", 0.3949, 0.3956, 0.4253], ["O", 0.0911, 0.1319, 0.5157], ["O", 0.9061, 0.2104, 0.9608], ["B", 0.1729, 0.6016, 0.9501], ["O", 0.1329, 0.8846, 0.5382], ["O", 0.5106, 0.0831, 0.5445], ["B", 0.8384, 0.8392, 0.8475], ["O", 0.5006, 0.0701, 0.6116], ["B", 0.6152, 0.1795, 0.4556], ["O", 0.9253, 0.7368, 0.5157], ["B", 0.917, 0.6581, 0.8145], ["Ti", 0.213, 0.9131, 0.8474], ["Ti", 0.1438, 0.3387, 0.9122], ["O", 0.4246, 0.8523, 0.7679], ["B", 0.4408, 0.7273, 0.6939], ["O", 0.13, 0.3342, 0.5959], ["B", 0.9872, 0.1571, 0.4935], ["O", 0.8278, 0.996, 0.9529], ["Ti", 0.1403, 0.6078, 0.8622], ["O", 0.5464, 0.4712, 0.6186], ["O", 0.2735, 0.246, 0.7718], ["B", 0.7155, 0.3791, 0.5637], ["O", 0.0745, 0.3621, 0.9564], ["O", 0.1228, 0.3508, 0.6828], ["O", 0.3144, 0.0204, 0.4979], ["O", 0.8341, 0.5875, 0.7979]]}, "structure_after_r2scan": {"lattice_angstrom": [[11.347, 0.0, 0.0], [0.0, 11.347, 0.0], [0.0, 0.0, 34.474]], "sites_fractional": [["Al", 0.9969, 0.9897, 0.4222], ["Ga", 0.2287, 0.2003, 0.4138], ["Al", 0.9608, 0.4955, 0.4161], ["Ga", 0.2678, 0.7715, 0.406], ["Al", 0.4994, 0.9955, 0.4062], ["Ga", 0.7669, 0.274, 0.4047], ["Al", 0.4945, 0.4958, 0.4122], ["Ga", 0.7752, 0.774, 0.4002], ["As", 0.1177, 0.3697, 0.3798], ["As", 0.3718, 0.1225, 0.3682], ["As", 0.1205, 0.8797, 0.3708], ["As", 0.3777, 0.6246, 0.3696], ["As", 0.6224, 0.3814, 0.3682], ["As", 0.8835, 0.1219, 0.374], ["As", 0.626, 0.8767, 0.366], ["As", 0.8743, 0.6183, 0.3653], ["Al", 0.0017, 0.2513, 0.3316], ["Ga", 0.2477, 0.9966, 0.3282], ["Al", 0.0038, 0.7497, 0.3286], ["Ga", 0.245, 0.4939, 0.3321], ["Al", 0.4987, 0.2508, 0.329], ["Ga", 0.7562, 0.0069, 0.3289], ["Al", 0.4993, 0.747, 0.3277], ["Ga", 0.7465, 0.4989, 0.3263], ["As", 0.1246, 0.125, 0.288], ["As", 0.3754, 0.375, 0.288], ["As", 0.1246, 0.625, 0.288], ["As", 0.3754, 0.875, 0.288], ["As", 0.6246, 0.125, 0.288], ["As", 0.8754, 0.375, 0.288], ["As", 0.6246, 0.625, 0.288], ["As", 0.8754, 0.875, 0.288], ["Al", 0.0, 0.0, 0.2469], ["Ga", 0.25, 0.25, 0.2469], ["Al", 0.0, 0.5, 0.2469], ["Ga", 0.25, 0.75, 0.2469], ["Al", 0.5, 0.0, 0.2469], ["Ga", 0.75, 0.25, 0.2469], ["Al", 0.5, 0.5, 0.2469], ["Ga", 0.75, 0.75, 0.2469], ["As", 0.1246, 0.375, 0.2057], ["As", 0.3754, 0.125, 0.2057], ["As", 0.1246, 0.875, 0.2057], ["As", 0.3754, 0.625, 0.2057], ["As", 0.6246, 0.375, 0.2057], ["As", 0.8754, 0.125, 0.2057], ["As", 0.6246, 0.875, 0.2057], ["As", 0.8754, 0.625, 0.2057], ["Al", 0.0, 0.25, 0.1646], ["Ga", 0.25, 0.0, 0.1646], ["Al", 0.0, 0.75, 0.1646], ["Ga", 0.25, 0.5, 0.1646], ["Al", 0.5, 0.25, 0.1646], ["Ga", 0.75, 0.0, 0.1646], ["Al", 0.5, 0.75, 0.1646], ["Ga", 0.75, 0.5, 0.1646], ["As", 0.1246, 0.125, 0.1234], ["As", 0.3754, 0.375, 0.1234], ["As", 0.1246, 0.625, 0.1234], ["As", 0.3754, 0.875, 0.1234], ["As", 0.6246, 0.125, 0.1234], ["As", 0.8754, 0.375, 0.1234], ["As", 0.6246, 0.625, 0.1234], ["As", 0.8754, 0.875, 0.1234], ["Al", 0.9967, 0.0022, 0.0822], ["Ga", 0.2549, 0.247, 0.0831], ["Al", 0.0025, 0.4976, 0.0841], ["Ga", 0.2481, 0.7556, 0.0804], ["Al", 0.497, 0.9987, 0.0801], ["Ga", 0.7478, 0.2518, 0.0841], ["Al", 0.4967, 0.5016, 0.082], ["Ga", 0.7469, 0.7559, 0.0829], ["As", 0.1261, 0.3714, 0.0437], ["As", 0.369, 0.1245, 0.0389], ["As", 0.1185, 0.8822, 0.0382], ["As", 0.3806, 0.6322, 0.0386], ["As", 0.6166, 0.3676, 0.0427], ["As", 0.8799, 0.1394, 0.0441], ["As", 0.6312, 0.8793, 0.0385], ["As", 0.8774, 0.6253, 0.0452], ["Al", 0.0066, 0.2596, 0.9963], ["Ga", 0.2147, 0.0347, 0.9965], ["Al", 0.0055, 0.7335, 0.0023], ["Ga", 0.2364, 0.51, 0.005], ["Al", 0.5161, 0.228, 0.9977], ["Ga", 0.7341, 0.0441, 0.0028], ["Al", 0.5277, 0.736, 0.9972], ["Ga", 0.7428, 0.5044, 0.0101], ["O", 0.6238, 0.8993, 0.9188], ["B", 0.5543, 0.2103, 0.8927], ["Ti", 0.8194, 0.0263, 0.5798], ["O", 0.3131, 0.6433, 0.5925], ["O", 0.9236, 0.2361, 0.8369], ["O", 0.8702, 0.9602, 0.5356], ["Ti", 0.1792, 0.094, 0.7609], ["B", 0.73, 0.4985, 0.8096], ["O", 0.5956, 0.1144, 0.793], ["O", 0.2664, 0.2831, 0.9214], ["O", 0.764, 0.7242, 0.4533], ["O", 0.6211, 0.3168, 0.5903], ["O", 0.2909, 0.9995, 0.9519], ["Ti", 0.8093, 0.589, 0.5432], ["O", 0.4747, 0.8043, 0.9567], ["B", 0.4024, 0.8752, 0.8045], ["Ti", 0.1035, 0.4138, 0.636], ["Ti", 0.4898, 0.2536, 0.6996], ["Ti", 0.9976, 0.816, 0.9151], ["O", 0.7395, 0.9468, 0.8409], ["O", 0.0288, 0.5562, 0.6274], ["O", 0.4264, 0.9331, 0.9047], ["O", 0.2036, 0.1053, 0.5912], ["O", 0.8983, 0.6656, 0.5849], ["Ti", 0.1354, 0.9994, 0.4856], ["B", 0.3796, 0.2625, 0.9317], ["O", 0.4073, 0.4995, 0.8667], ["Ti", 0.5611, 0.4753, 0.8772], ["Ti", 0.7979, 0.3501, 0.4879], ["O", 0.3573, 0.1633, 0.6919], ["O", 0.8717, 0.1015, 0.8881], ["O", 0.3186, 0.8795, 0.5841], ["O", 0.7505, 0.4744, 0.5756], ["O", 0.9525, 0.0629, 0.4681], ["Ti", 0.6246, 0.6834, 0.4773], ["O", 0.1288, 0.0218, 0.8058], ["O", 0.2973, 0.8455, 0.8193], ["B", 0.5618, 0.3628, 0.6211], ["O", 0.519, 0.1824, 0.4884], ["O", 0.6451, 0.5264, 0.8359], ["O", 0.3475, 0.4572, 0.8028], ["Ti", 0.3287, 0.4678, 0.7507], ["Ti", 0.0953, 0.305, 0.7296], ["O", 0.6014, 0.1774, 0.7279], ["O", 0.0887, 0.1323, 0.9789], ["O", 0.5924, 0.0815, 0.4333], ["O", 0.8972, 0.237, 0.5046], ["O", 0.5105, 0.7972, 0.4767], ["Ti", 0.9472, 0.8329, 0.5584], ["O", 0.0708, 0.1334, 0.7276], ["O", 0.5736, 0.5628, 0.4493], ["O", 0.0723, 0.8653, 0.4645], ["Ti", 0.8598, 0.2788, 0.7905], ["O", 0.9385, 0.1356, 0.5891], ["O", 0.2238, 0.6579, 0.5331], ["Ti", 0.9651, 0.1069, 0.9396], ["Ti", 0.2023, 0.7857, 0.5665], ["O", 0.8483, 0.8517, 0.8866], ["O", 0.0915, 0.4696, 0.8817], ["B", 0.3243, 0.3857, 0.5287], ["Ti", 0.9428, 0.7537, 0.4634], ["O", 0.6207, 0.1116, 0.8803], ["Ti", 0.3829, 0.1445, 0.5126], ["O", 0.3126, 0.738, 0.457], ["O", 0.9711, 0.3408, 0.7598], ["B", 0.6591, 0.5594, 0.9507], ["B", 0.6599, 0.1531, 0.7611], ["O", 0.4458, 0.1901, 0.9069], ["O", 0.2978, 0.241, 0.4624], ["O", 0.5982, 0.5715, 0.9168], ["O", 0.8597, 0.4895, 0.5062], ["O", 0.859, 0.3888, 0.4343], ["O", 0.6176, 0.1291, 0.9806], ["O", 0.3071, 0.4699, 0.5568], ["O", 0.3553, 0.4219, 0.4925], ["O", 0.2446, 0.9992, 0.8833], ["B", 0.3119, 0.054, 0.6893], ["O", 0.0292, 0.2226, 0.8983], ["B", 0.4082, 0.8087, 0.4559], ["O", 0.0831, 0.8023, 0.8625], ["O", 0.9346, 0.7642, 0.9592], ["O", 0.4052, 0.638, 0.6719], ["O", 0.1231, 0.6398, 0.9869], ["O", 0.9978, 0.6181, 0.4456], ["B", 0.3522, 0.3501, 0.4601], ["O", 0.6906, 0.2513, 0.4545], ["O", 0.3144, 0.2705, 0.5388], ["O", 0.1864, 0.4438, 0.7318], ["B", 0.3529, 0.8866, 0.7335], ["O", 0.7441, 0.3841, 0.7982], ["O", 0.4404, 0.3793, 0.7252], ["O", 0.7497, 0.4849, 0.9566], ["O", 0.2602, 0.4446, 0.644], ["O", 0.36, 0.6224, 0.7389], ["O", 0.4007, 0.8935, 0.4263], ["O", 0.0778, 0.7443, 0.599], ["O", 0.779, 0.1641, 0.7649], ["O", 0.8726, 0.8973, 0.6029], ["B", 0.2833, 0.5869, 0.5579], ["O", 0.4299, 0.3049, 0.9643], ["O", 0.5969, 0.3206, 0.8862], ["Ti", 0.3744, 0.5449, 0.6313], ["B", 0.5418, 0.0647, 0.5853], ["Ti", 0.3348, 0.0204, 0.6065], ["B", 0.318, 0.9785, 0.9151], ["B", 0.9411, 0.1907, 0.8727], ["O", 0.4942, 0.9095, 0.8276], ["O", 0.6577, 0.0553, 0.5777], ["Ti", 0.7477, 0.9886, 0.9071], ["O", 0.2447, 0.6021, 0.8388], ["O", 0.1125, 0.6722, 0.918], ["O", 0.5527, 0.2993, 0.6544], ["O", 0.2955, 0.9965, 0.7272], ["O", 0.8962, 0.866, 0.4224], ["Ti", 0.6005, 0.0223, 0.8344], ["O", 0.1434, 0.0689, 0.4355], ["B", 0.5053, 0.8774, 0.9281], ["O", 0.6854, 0.3443, 0.5259], ["O", 0.0442, 0.9538, 0.9276], ["O", 0.9714, 0.6154, 0.8326], ["O", 0.8349, 0.7726, 0.8207], ["B", 0.0006, 0.6494, 0.6053], ["Ti", 0.0798, 0.1836, 0.5726], ["O", 0.3462, 0.8059, 0.7054], ["O", 0.2837, 0.9965, 0.6574], ["B", 0.3328, 0.5191, 0.8361], ["O", 0.2239, 0.5122, 0.9479], ["O", 0.625, 0.6213, 0.9843], ["O", 0.6722, 0.6509, 0.5266], ["O", 0.3981, 0.3865, 0.4265], ["O", 0.0714, 0.1337, 0.5179], ["O", 0.8877, 0.2155, 0.964], ["B", 0.1517, 0.6086, 0.9493], ["O", 0.1002, 0.887, 0.5414], ["O", 0.4504, 0.0767, 0.5575], ["B", 0.8124, 0.8512, 0.8484], ["O", 0.4909, 0.0534, 0.6213], ["B", 0.5995, 0.1696, 0.4591], ["O", 0.9111, 0.7318, 0.5164], ["B", 0.8718, 0.6569, 0.8168], ["Ti", 0.1781, 0.9212, 0.8443], ["Ti", 0.1271, 0.3614, 0.9196], ["O", 0.4206, 0.8757, 0.7653], ["B", 0.3712, 0.6865, 0.7062], ["O", 0.0895, 0.3325, 0.5908], ["B", 0.9666, 0.1445, 0.4957], ["O", 0.8171, 0.0027, 0.953], ["Ti", 0.1053, 0.6161, 0.863], ["O", 0.5073, 0.47, 0.6178], ["O", 0.2216, 0.2415, 0.7649], ["B", 0.6854, 0.3803, 0.5637], ["O", 0.0445, 0.3725, 0.9617], ["O", 0.059, 0.3306, 0.6771], ["O", 0.2884, 0.019, 0.4992], ["O", 0.801, 0.585, 0.7951]]}, "definitions": "The barrier for holes is the channel's valence edge less the insulator's, and that for electrons is the insulator's conduction edge less the channel's. By our own rule, the glass's valence edge passes over one filled level for every 20 anions, which in oxides usually puts it 0.2 to 0.7 eV under the highest, and with nitrogen can put it further. Its conduction edge passes over up to as many empty levels that are spread over fewer than ten atoms.", "run_times": ["r²SCAN and HSE06 on the channel's crystal in our DFT code (8 atoms): 41 s on 16 vCPUs (AMD EPYC).", "melt, quench and vibrations of the glass with PET-MAD, 6 runs (110 atoms): 1,914 to 2,860 s each on 4 vCPUs (AMD EPYC).", "r²SCAN relaxation of the glass in our DFT code, 6 runs (110 atoms): 242 to 987 s each on 16 vCPUs (AMD EPYC, Intel Xeon).", "levels of the glass in our DFT code, once with HSE06 and twice with dielectric-dependent PBE0, 6 runs (110 atoms): 272 to 730 s each on 16 vCPUs (AMD EPYC, Intel Xeon).", "melt and quench of the insulator on the channel with PET-MAD, 10 runs (243 atoms): 1,064 to 1,293 s each on 16 vCPUs (AMD EPYC).", "r²SCAN relaxation of the stack in our DFT code, 10 runs (243 atoms): 284 to 983 s each on 16 vCPUs (Intel Xeon)."]}